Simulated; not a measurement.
{"formula": "EuLuSi4N7", "space_group": "P6_3mc", "property": "Mössbauer parameters", "of": {"nucleus": "151Eu"}, "method": {"name": "r²SCAN", "program": "dft", "known_error": "In our tests its isomer shifts missed 26 measured ones by 1.3 mm/s on average, of a range of 14."}, "notes": ["The parameters are for atoms at rest. Velocities are for the γ ray of 21.54 keV. The coupling is eQVzz, for the ground level's tabulated quadrupole moment Q of +903 mb (Stone, IAEA, INDC(NDS)-0833, 2021).", "The isomer shift is against EuF₃, from the density at the nucleus by a straight line that is fitted to the measured shifts of 26 sites. It spreads the shifts of Eu(II) about half as widely again as they are measured. For Eu(III) it has held only in oxides and a fluoride. Beside Cl and Br, r²SCAN left that ion partly divalent, and its shift 4 mm/s too low. We haven't compared this nucleus's calculated couplings with measured ones.", "Spin–orbit coupling is left out, which can move the gradients at and beside Eu and Lu. In our tests it moved some heavy elements' by next to nothing, and Bi's in Bi₂Se₃ by over half.", "The gradients are those of the magnetic state, whose order, uneven filling of the orbitals or slight distortion can give a site a gradient or an asymmetry that the structure's symmetry forbids.", "The line was fitted to shifts from −13.6 to +0.8 mm/s, so one outside that range may be further off.", "The remaining notes are on the crystal's structure and ground state.", "r²SCAN can make the volume of a compound of divalent Eu 5% too small.", "r²SCAN puts europium's filled 4f states too high, so the real gap may be much wider than r²SCAN's.", "r²SCAN can choose the wrong magnetic order, or give one to a crystal that really has none."], "caution": "The crystal's structure or ground state is in some doubt; see the notes after the results.", "values": {"sites": {"Eu": {"isomer_shift_mm_per_s": -14.3, "quadrupole_coupling_mm_per_s": 0.26, "Vzz_1e21_V_per_m2": 0.2, "asymmetry": 0, "Vzz_axis": "along c"}}}, "structure": {"cell": {"a": 5.968, "c": 9.724}, "sites": [["Eu", "2b", "1/3", "2/3", 0], ["Lu", "2b", "1/3", "2/3", 0.3694], ["Si", "2a", 0, 0, 0.4442], ["Si", "6c", 0.1735, 0.8265, 0.6788], ["N", "2a", 0, 0, 0.2533], ["N", "6c", 0.1544, 0.8456, 0.5041], ["N", "6c", 0.4899, 0.5101, 0.732]], "relaxed_in": "r²SCAN", "starting_structure": "a guess, made by putting other elements into another crystal's structure, and relaxing or resizing it with learned potentials"}, "ground_state": {"method": "r²SCAN", "program": "dft", "energy_above_hull_meV_per_atom": 0, "magnetic_order": "ferromagnetic", "kind_of_order_is_decided_in_this_method": false}, "notes_on_the_results": {"notes": ["No hyperfine field is given, since in our tests at Eu and Gd its contact part was 3 to 8 times the whole measured field.", "The remaining notes are on the crystal's structure and ground state.", "The magnetic order is undecided, since the lowest states are too close to rank with confidence.", "The gap depends on the order: in r²SCAN and on the same k-points, another state, with opposed spins and no net moment, has a gap that is 0.11 eV wider."]}, "run_times": {"this_property": ["r²SCAN single point with electric field gradients (26 atoms, 196 k-points, spin-polarised): 56 s on 16 vCPUs (Intel Xeon)."]}}